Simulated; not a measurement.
{"formula": "NdNiGa2", "space_group": "Cmmm", "property": "Bader charges", "method": {"name": "r²SCAN, with Bader's analysis of the density", "program": "our DFT code", "known_error": "In our tests on ten compounds of lanthanides with 4f in the core, our DFT code's charge on the lanthanide was 0.03 to 0.08 e higher than VASP's, and no other element's differed by more."}, "notes": ["Sites are numbered by element in the order of the structure's list, and are given only where an element's atoms differ by 0.05 e or more.", "A Bader charge is not an oxidation state: in a salt it's usually smaller, and in an alloy it also counts how the atoms share the space.", "Our own script averages the atoms' charges, and gives any maximum of the density on a bond between two like atoms of a non-metal or metalloid to those atoms.", "Electrons between the atoms, as in an electride, count as an atom's unless the density has a maximum there.", "The remaining notes are on the crystal's structure and ground state.", "Nd is calculated as trivalent, with its 4f electrons held in the core, so their moment and levels are left out. Its PAW file is pslibrary's, regenerated with an added f projector that was set by agreement with VASP."], "caution": "The crystal's structure or ground state is in some doubt; see the notes after the results.", "structure": {"cell": {"a": 4.175, "b": 17.401, "c": 4.158}, "sites": [["Nd", "4i", 0, 0.358, 0], ["Ni", "4j", 0, 0.0724, 0.5], ["Ga", "2a", 0, 0, 0], ["Ga", "2c", 0.5, 0, 0.5], ["Ga", "4j", 0, 0.2092, 0.5]], "relaxed_in": "r²SCAN", "starting_structure": "a measured one from the Crystallography Open Database"}, "values": {"mean_charges_e": {"Nd": 1.52, "Ni": -0.68, "Ga": -0.42}, "charges_of_unlike_sites_e": {"Ga1": -0.15, "Ga2": -0.16, "Ga3": -0.69}, "mean_basin_volumes_Å3": {"Nd": 20.4, "Ni": 15.8, "Ga": 19.7}}, "ground_state": {"method": "r²SCAN", "program": "our DFT code", "energy_above_hull_meV_per_atom": 0, "magnetic_order_without_4f_moments": "none"}, "notes_on_the_results": {"notes": ["The remaining notes are on the crystal's structure and ground state.", "Learned potentials relaxed some other structures of this formula and put them higher, and DFT didn't calculate them, so one may still be lower."]}, "run_times": {"this_property": ["Our DFT code, r²SCAN single point with Bader charges (8 atoms, 576 k-points): 29 s on 4 vCPUs (AMD EPYC)."]}}